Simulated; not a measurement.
{"formula": "Co2ThPaO8", "space_group": "I-4m2", "property": "refractive index and optical absorption", "method": {"name": "r²SCAN+U by independent particles, moved to HSE06's gap, without excitons, local fields, phonons or spin–orbit coupling", "program": "dft", "known_error": "We have no test on magnets, and in our tests on 54 other crystals with direct gaps over 1.2 eV, it missed the refractive index measured below the gap by 3% on average."}, "notes": ["The onsets share the error of HSE06's gap. In our tests on 44 magnetic insulators of 3d metals, HSE06 missed the measured gap, mostly an edge of absorption, by 0.7 eV on average, and was usually too wide.", "The remaining notes are on the crystal's structure and ground state.", "Few compounds of Pa have been made, so a missing competing phase is likelier than usual.", "In our tests on oxides, the gap in r²SCAN with a U missed measured ones by 0.5 eV on average, and was about as often too wide as too narrow.", "r²SCAN+U can choose the wrong magnetic order, or give one to a crystal that really has none."], "caution": "Some of these results are doubtful; see the notes after them.", "values": {"refractive_index_at_long_wavelengths": 2.31, "electronic_permittivity": 5.36, "refractive_index_at_589_nm": 2.57, "refractive_index_at_589_nm_by_polarisation": {"across c": 2.47, "along c": 2.76}, "birefringence_at_long_wavelengths": 0.219, "birefringence_at_589_nm": 0.298, "abbe_number": null, "onset_of_direct_absorption_at_1_per_μm_eV": 2.27, "onset_above_band_gap_eV": 0.19, "onset_of_direct_absorption_at_10_per_μm_eV": 2.35, "direct_absorption_at_589_nm_per_μm": 0, "efficiency_of_an_ideal_solar_cell_0.5_μm_thick_by_direct_absorption_percent": 14.7}, "structure": {"cell": {"a": 7.118, "c": 6.592}, "sites": [["Co", "2a", 0, 0, 0], ["Co", "2c", 0, 0.5, 0.25], ["Th", "2b", 0, 0, 0.5], ["Pa", "2d", 0, 0.5, 0.75], ["O", "8i", 0.1942, 0, 0.1891], ["O", "8i", 0.3211, 0, 0.5622]], "relaxed_in": "r²SCAN+U (U = 2.3 eV on Co)", "starting_structure": "a calculated one from the Alexandria database"}, "ground_state": {"method": "r²SCAN+U", "program": "dft", "energy_above_hull_meV_per_atom": 156, "magnetic_order": "antiferromagnetic", "kind_of_order_is_decided_in_this_method": false}, "notes_on_the_results": {"notes": ["Every transition is moved up by 1.16 eV, which makes the least direct gap 2.27 eV, as in HSE06. The band gap in HSE06 is 2.08 eV, and without phonons nothing is absorbed between the two.", "The transition across r²SCAN+U's least direct gap is weak: its Kane energy 2|p|²/m is 0.01 eV, as a mean over polarisations (0.01 across c and 0.02 along c). No transition at that point up to 3.0 eV higher has a mean Kane energy of 1 eV. But absorption is strong just above that gap, so the transition across the least direct gap doesn't describe the edge.", "The polarisations' onsets lie close together: their spread, from where one reaches 1 per μm to where all do, is 0.02 eV.", "Up to 9 eV, the mean ε₂, smoothed by 0.1 eV, has peaks of 1.2 at 2.4 eV, 5.2 at 3.8 eV and 4.9 at 5.4 eV.", "The mean index rises by 0.1291 from 656 to 486 nm, for an Abbe number of 12.2, which doesn't count, since the crystal absorbs at or near those wavelengths.", "Sunlight (AM1.5G) offers 12.8 mA/cm² above the band gap of 2.08 eV, of which a film 500 nm thick on a mirror, with no reflection at its front, absorbs 9.0 by direct transitions. With only the radiative loss of a perfect absorber with that gap, a film's efficiency would be 14.7%. That is as uncertain as the absorption near the edge.", "The shift exceeds the gap that it corrects, so the strength of the absorption near the edge is uncertain. Where that absorption is strong, the index is uncertain too, even at long wavelengths. In a magnet one shift for all transitions is crude, and those within an ion's own shell, which colour many such crystals, are missing. Its magnetic order, with its orbitals, has less symmetry than the given structure, and so adds to any difference between polarisations. Domains, or warmth, would average that part out. If p, d or f levels of Pa form a band edge, spin–orbit coupling mixes them, which can brighten a weak or forbidden transition, though not one that parity forbids. r²SCAN+U misplaces the f levels of Pa, so the transitions from or to them are unreliable.", "The order of its spins splits polarisations that the given structure makes alike, so the spread of the onsets is unsure, and the birefringence may owe something to that order.", "The remaining notes are on the crystal's structure and ground state.", "The magnetic order is undecided, since the states that were compared may fill their orbitals differently."]}, "run_times": {"this_property": ["HSE06 single point with band energies (24 atoms, 30 k-points, bands at 5 k-points, spin-polarised): 11 min on 16 vCPUs (Intel Xeon).", "r²SCAN+U single point with independent-particle optics, 2 runs (24 atoms, 108 k-points, spin-polarised): 67 s (1 k-point for the optics, 99 empty bands) and 41 min (140 empty bands, k·p interpolation between the k-points) on 16 vCPUs.", "Together these used 14 vCPU-hours."]}}